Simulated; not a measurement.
{"formula": "Hg(PF6)Br", "space_group": "P1", "property": "electric field gradients and quadrupole couplings", "method": {"name": "r²SCAN+rVV10", "program": "dft", "known_error": "These runs use's own PAW data, which differ from the ground state's."}, "notes": ["The gradients are for atoms at rest. Vzz is the tensor's principal value of largest size. A coupling is the size of eQVzz/h, for the isotope's tabulated quadrupole moment Q (Stone, IAEA, INDC(NDS)-0833, 2021). A site's number counts its element's sites in the structure's order.", "Spin–orbit coupling is left out, which can move the gradients at and beside Hg. In our tests it moved some heavy elements' by next to nothing, and Bi's in Bi₂Se₃ by over half.", "We haven't compared a gradient at Hg with measurement, so the known error doesn't cover it.", "The remaining notes are on the crystal's structure and ground state.", "The gap of a halide in r²SCAN+rVV10 is typically 25 to 35% too narrow, by our tests."], "caution": "Some of these results are doubtful; see the notes after them.", "structure": {"cell": {"a": 4.604, "b": 5.21, "c": 5.836, "alpha": 93.14, "beta": 89.82, "gamma": 99.32}, "sites": [["Hg", "1a", 0, 0, 0], ["P", "1a", 0.9929, 0.4384, 0.6171], ["Br", "1a", 0.4855, 0.9139, 0.1646], ["F", "1a", 0.1324, 0.3696, 0.374], ["F", "1a", 0.1854, 0.7267, 0.631], ["F", "1a", 0.2594, 0.3297, 0.7489], ["F", "1a", 0.7307, 0.541, 0.4962], ["F", "1a", 0.8056, 0.1446, 0.6205], ["F", "1a", 0.8579, 0.4998, 0.872]], "relaxed_in": "r²SCAN+rVV10", "starting_structure": "a calculated one from the Alexandria database"}, "values": {"sites": {"Hg": {"Vzz_1e21_V_per_m2": -31.9, "asymmetry": 0.33, "Vzz_axis": "along a", "isotope": "201Hg", "quadrupole_coupling_size_MHz": 299, "highest_NQR_line_MHz": 152}, "P": {"Vzz_1e21_V_per_m2": -0.84, "asymmetry": 0.22}, "Br": {"Vzz_1e21_V_per_m2": 49.7, "asymmetry": 0.87, "isotope": "79Br", "quadrupole_coupling_size_MHz": 371, "highest_NQR_line_MHz": 208}, "F1": {"Vzz_1e21_V_per_m2": 19.3, "asymmetry": 0.07}, "F2": {"Vzz_1e21_V_per_m2": 18.6, "asymmetry": 0.14}, "F3": {"Vzz_1e21_V_per_m2": 18.0, "asymmetry": 0.26}, "F4": {"Vzz_1e21_V_per_m2": 19.3, "asymmetry": 0.01}, "F5": {"Vzz_1e21_V_per_m2": 18.1, "asymmetry": 0.22}, "F6": {"Vzz_1e21_V_per_m2": 17.8, "asymmetry": 0.21}}}, "ground_state": {"method": "r²SCAN+rVV10", "program": "dft", "energy_above_hull_meV_per_atom": 0, "magnetic_order": "none"}, "notes_on_the_results": {"notes": ["Where the asymmetry is near 1, Vzz's sign and axis say little.", "The remaining notes are on the crystal's structure and ground state.", "The crystal's strongest bonds, judged by their lengths, formed layers before its relaxation, and now form a three-dimensional network."]}, "run_times": {"this_property": ["r²SCAN+rVV10 single point with electric field gradients (9 atoms, 280 k-points): 70 s on 4 vCPUs (Intel Xeon)."]}}